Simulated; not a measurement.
{"formula": "KNa2AcI6", "space_group": "R3", "property": "relaxed structure and formation energy", "method": {"name": "r²SCAN+rVV10", "program": "our DFT code", "known_error": "On compounds with a large volume per atom in our tests, it missed measured formation enthalpies by 0.06 eV per atom and volumes by 1.7% on average. Its competing phases and elements may have used any of our builds."}, "notes": ["A learned potential took the relaxation's first steps, and DFT finished it. No distortion of lower symmetry was looked for, except any that an order of spins or orbitals brings, so the crystal may be unstable against one.", "The values with spin–orbit coupling rest on a further run, with no atom moved. All the others leave it out. In our tests on six compounds, our DFT code and VASP differed by 0.01 eV per atom on average in the coupling's effect on the formation energy.", "A label such as Na1 counts that element's sites, in the structure's order.", "The formation energy is relative to bcc K, bcc Na, fcc Ac and solid I₂.", "Our list of phases has no other structure of this formula, so none was compared.", "Actinium has no stable isotope, so this crystal is radioactive.", "The gap of a halide in r²SCAN+rVV10 is typically 25 to 35% too narrow, by our tests.", "With spin–orbit coupling a gap in r²SCAN+rVV10 is usually too narrow, so it needn't be nearer the real one than the gap without."], "structure": {"cell": {"a": 8.187, "c": 22.23}, "sites": [["K", "3a", 0, 0, 0], ["Na", "3a", 0, 0, 0.1949], ["Na", "3a", 0, 0, 0.7027], ["Ac", "3a", 0, 0, 0.5123], ["I", "9b", 0.0218, 0.3425, 0.7754], ["I", "9b", 0.0562, 0.7148, 0.2749]], "relaxed_in": "r²SCAN+rVV10", "before_relaxation": {"source": "a calculated one from the Alexandria database", "space_group": "R3", "cell": {"a": 8.357, "c": 22.853}, "sites": [["K", "3a", 0, 0, 0], ["Na", "3a", 0, 0, 0.1946], ["Na", "3a", 0, 0, 0.7032], ["Ac", "3a", 0, 0, 0.5115], ["I", "9b", 0.0152, 0.3442, 0.7752], ["I", "9b", 0.0593, 0.7108, 0.2722]]}}, "values": {"formation_energy_eV_per_atom": -1.613, "energy_above_hull_meV_per_atom": 59, "cohesive_energy_eV_per_atom": 3.19, "band_gap_eV": 4.44, "gap_is_direct": false, "least_direct_gap_eV": 4.47, "density_g_per_cm3": 4.14, "volume_Å3_per_atom": 43.02, "magnetic_order": "none", "formation_energy_with_spin_orbit_eV_per_atom": -1.597, "band_gap_with_spin_orbit_eV": 4.08, "least_direct_gap_with_spin_orbit_eV": 4.21, "dimensions_of_bonding": 3, "is_polar": true, "nearest_neighbours_Å": {"Na–I": 3.15, "Ac–I": 3.27, "K–I": 3.41}, "neighbours": {"K": "6 I (3 at 3.41 and 3 at 3.55 Å) [KI₆ octahedron, angles 79 to 106°]", "Na1": "6 I (3 at 3.15 and 3 at 3.23 Å) [NaI₆ octahedron, angles 86 to 94°]", "Na2": "6 I (3 at 3.16 and 3 at 3.26 Å) [NaI₆ octahedron, angles 83 to 96°]", "Ac": "6 I (3 at 3.27 and 3 at 3.28 Å) [AcI₆ octahedron, angles 82 to 99°]", "I1": "2 Na at 3.16 and 3.23 Å, 1 Ac at 3.27 Å and 1 K at 3.55 Å", "I2": "2 Na at 3.15 and 3.26 Å, 1 Ac at 3.28 Å and 1 K at 3.41 Å"}, "lowest_mixture_of_other_formulas": [{"formula": "NaI", "space_group": "Fm-3m", "share_of_atoms": 0.4, "formation_energy_eV_per_atom": -1.472, "structure_is_from": "the Materials Project"}, {"formula": "K2AcI5", "space_group": "Pnma", "share_of_atoms": 0.4, "formation_energy_eV_per_atom": -1.785, "structure_is_by_analogy": true}, {"formula": "AcI3", "space_group": "P6_3/m", "share_of_atoms": 0.2, "formation_energy_eV_per_atom": -1.845, "structure_is_by_analogy": true}], "energy_above_that_mixture_meV_per_atom": 59}, "notes_on_the_results": {"notes": ["The hull is built from a list of measured and predicted phases of these elements, in the same method. Most of those were relaxed by a learned potential and then loosely by DFT, which in a few left the potential's cell as it was. Where a further search of such a phase's structure and magnetic order ended lower and lowers the hull, that result counts.", "Through its 6 I, Na1 shares edges with 3 Ac, and corners with 6 Na (Na–I–Na 135 to 145°). Through its 6 I, Na2 shares a face with 1 Ac, and corners with 6 Na (Na–I–Na 135 to 145°) and 3 Ac. Through its 6 I, Ac shares a face with 1 Na, edges with 3 Na, and corners with 3 Na. That count leaves out K.", "No moments survive from a start with parallel spins.", "The band gap is indirect, from Γ to a point near k = (0.09, 0.41, 0.36). The least direct gap lies at a point near k = (0.05, 0.42, 0.55). Here k is in the reciprocal axes of the conventional cell."]}, "run_times": {"relaxation_and_ground_state": ["The learned potential PET-MAD, first guess at the structure, which DFT may not use (10 atoms): 10 s on 4 vCPUs (AMD EPYC).", "Our DFT code, r²SCAN+rVV10 single point, 2 runs (10 atoms): 82 s (16 k-points) and 2.7 min (25 k-points, spin-polarised) on 4 vCPUs (Intel Xeon).", "Our DFT code, r²SCAN+rVV10 relaxation, 2 runs (10 atoms): 38 s (98 k-points, 2 steps) and 2.9 min (25 k-points, 11 steps) on 16 vCPUs (Intel Xeon).", "Our DFT code, r²SCAN+rVV10 single point with band energies, 4 runs (10 atoms, 25 k-points): from 28 s (bands at 30 k-points) to 80 s (bands at 45 k-points) on 16 vCPUs (Intel Xeon), summing to 3.7 min.", "Our DFT code, r²SCAN+rVV10+SOC single point with band energies, 2 runs (10 atoms, 16 k-points): 77 s (bands at 10 k-points) and 10 min (with a search for the band edges over many further k-points) on 16 vCPUs (Intel Xeon).", "Together these used 5.3 vCPU-hours."]}}